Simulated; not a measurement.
{"formula": "BiIn2Se4", "space_group": "P4/nnc", "property": "point defect", "of": {"defect": "Sb on Se's site"}, "method": {"name": "HSE06 supercell at one k-point, with the atoms held where r²SCAN+rVV10 left them after a search in PBEsol, and corrected for its size", "program": "VASP 6.6.1, with our DFT code for the band gap and the permittivities, and pydefect 0.10.1 for the correction", "known_error": "Only two deep acceptors' levels were checked, which were 0.06 and 0.13 eV deeper than measured; it binds localised holes less deeply than our study in r²SCAN, by up to 2 eV in the widest gaps."}, "notes": ["Charges from +3 to −1 were calculated, in a supercell of 56 atoms whose images lie 11.1 Å apart. There, at one mean-value k-point, away from Γ, VASP relaxed 16 defect structures with PBEsol, and then, with r²SCAN+rVV10, the best at each charge that the defect held. A relaxation stops, often at its first step in the second functional, once it is predicted to gain under 4 meV more in the first or 8 meV in the second, and that gain is counted. One that runs out of steps may have up to 50 meV left. The size correction (after Kumagai and Oba) uses a static permittivity of 10.6 to 19.8 by axis.", "Only the nearest neighbours are listed, so longer bonds may be left out.", "The remaining notes are on the crystal's structure and ground state.", "Without spin–orbit coupling, the gap in r²SCAN+rVV10 of a compound of Pb, Bi or Po can be far wider than the real one, as it is in PbTe and Bi₂Te₃.", "With spin–orbit coupling a gap in r²SCAN+rVV10 is usually too narrow, so it needn't be nearer the real one than the gap without."], "caution": "Some of these results are doubtful; see the notes after them.", "values": {"host_band_gap_eV": 2.29, "stable_charges": [3, 1, 0, -1], "further_charges_may_be_stable": true, "transition_levels": [{"charges": "+3/+1", "above_valence_band_eV": 0.39, "below_conduction_band_eV": 1.9}, {"charges": "+1/0", "above_valence_band_eV": 0.5, "below_conduction_band_eV": 1.8}, {"charges": "0/-1", "above_valence_band_eV": 0.72, "below_conduction_band_eV": 1.58}]}, "structure": {"origin_choice": 2, "cell": {"a": 7.837, "c": 13.611}, "sites": [["Bi", "4e", 0.25, 0.25, 0.1322], ["In", "4c", 0.25, 0.75, 0.75], ["In", "4d", 0.25, 0.75, 0], ["Se", "16k", 0.064, 0.5789, 0.1257]], "relaxed_in": "r²SCAN+rVV10", "starting_structure": "a guess, made by putting other elements into another crystal's structure, and relaxing or resizing it with learned potentials"}, "ground_state": {"method": "r²SCAN+rVV10", "program": "our DFT code", "energy_above_hull_meV_per_atom": 0, "magnetic_order": "none"}, "notes_on_the_results": {"notes": ["VASP then ran HSE06 on six of the defect's structures and on the perfect cell, with the atoms held. Those are the states that were stable in r²SCAN or might become so, and the hybrid hasn't tested any other charge. The valence-band top is the perfect cell's highest level, moved by r²SCAN's step from its k-point to the true top, and the gap of 2.3 eV is HSE06's by our DFT code. These values leave out spin–orbit coupling, which narrows the ground state's gap by 0.46 eV.", "As the Fermi level rises through the gap, the defect's charge goes from +3 to +1, then 0, then −1. (+3/+1) lies 0.39 eV above the valence-band top and 1.90 eV below the conduction-band bottom. It takes more than one electron at once, but there the charge +2 lies 0.01 eV higher, so near that a negative U isn't shown. (+1/0) lies 0.50 eV above the valence-band top and 1.80 eV below the conduction-band bottom. (0/−1) lies 0.72 eV above the valence-band top and 1.58 eV below the conduction-band bottom.", "Counting from the valence-band top, the study from r²SCAN+rVV10's energies, in the same gap, has (+3/+2) at 0.36 eV; (+2/+1) at 0.38 eV; (+1/0) unsettled at 0.42 eV; (0/−1) at 0.77 eV. That study's energy at a charge of 0 isn't plain r²SCAN's, whose self-interaction tends to spread a carrier. The trapped hole's energy is taken from its orbital, as calculated in the same structure without that carrier.", "At a charge of −1, it has 2 In at 2.76 Å and 1 Bi at 2.99 Å, where Se had 2 In at 2.61 Å and 1 Bi at 2.96 Å, and lies 0.4 Å off the site. At a charge of 0, with one unpaired electron and 60% of the atoms' spin on one Sb and one Se, it has 2 In at 2.80 Å and 1 Bi at 3.07 Å, where Se had 2 In at 2.61 Å and 1 Bi at 2.96 Å, and lies 0.3 Å off the site. At a charge of +1, it has 2 In at 2.80 Å and 1 Bi at 2.95 Å, where Se had 2 In at 2.61 Å and 1 Bi at 2.96 Å, and lies 0.4 Å off the site, and one Bi atom has moved 1.0 Å away from the defect's site. At a charge of +3, it has 2 In at 2.79 Å and 1 Bi at 2.96 Å, where Se had 2 In at 2.61 Å and 1 Bi at 2.96 Å, and lies 0.4 Å off the site, and one Bi atom has moved 1.3 Å off its site.", "With self-interaction taken out, the study in r²SCAN traps a hole 0.77 eV from the valence-band top, at a charge of 0. Methods can differ by half an eV or more on such a carrier, even on one structure.", "At a charge of +3 at least one starting structure didn't settle, or rearranged the whole cell, and is left out.", "The charge 0 is stable by only 0.11 eV, which is within this method's error, so it may not be stable at all.", "The remaining notes are on the crystal's structure and ground state.", "The ground state's band edges weren't searched for again with spin–orbit coupling, so its gap with that may be too wide."]}, "run_times": {"this_property": ["Our DFT code, r²SCAN single point (28 atoms, 18 k-points): 26 s on 4 vCPUs (AMD EPYC).", "Our DFT code, r²SCAN single point (28 atoms, 75 k-points): 13 s on 16 vCPUs (AMD EPYC).", "Our DFT code, r²SCAN single point with band energies, 3 runs (28 atoms, 18 k-points): from 14 s (bands at 16 k-points) to 36 s (bands at 17 k-points) on 16 vCPUs (AMD EPYC), summing to 68 s.", "Our DFT code, HSE06 single point with band energies (28 atoms, 18 k-points, bands at 2 k-points): 4.2 min on 32 vCPUs (AMD EPYC).", "Our DFT code, r²SCAN single point with band energies (28 atoms, 32 k-points, bands at 4 k-points): 14 s on 16 vCPUs (AMD EPYC).", "Our DFT code, r²SCAN DFPT Γ-point phonons, permittivity and Born charges with their ground state (28 atoms, 16 k-points, further k-points of its own for the field's response): 2.0 min on 16 vCPUs (AMD EPYC).", "pydefect, finite-size charge corrections, 51 runs: 2 to 4 s each on 4 vCPUs, summing to 2.1 min.", "Its runs, timed or not, include those on the perfect crystal, and the semilocal search for the defect's structures."]}}